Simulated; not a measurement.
{"formula": "La3Ni4", "space_group": "Immm", "property": "Bader charges", "method": {"name": "r²SCAN, with Bader's analysis of the density", "program": "our DFT code", "known_error": "In our tests on over 100 crystals, our DFT code's and VASP's mean charges of an element differed by 0.01 e in the median, and by about 0.3 e at most, in perchlorates, where our DFT code's match a calculation with all the electrons."}, "notes": ["Sites are numbered by element in the order of the structure's list, and are given only where an element's atoms differ by 0.05 e or more.", "A Bader charge is not an oxidation state: in a salt it's usually smaller, and in an alloy it also counts how the atoms share the space.", "Our own script averages the atoms' charges, and gives any maximum of the density on a bond between two like atoms of a non-metal or metalloid to those atoms.", "Electrons between the atoms, as in an electride, count as an atom's unless the density has a maximum there."], "structure": {"cell": {"a": 4.003, "b": 4.115, "c": 18.041}, "sites": [["La", "2a", 0, 0, 0], ["La", "4j", 0.5, 0, 0.3209], ["Ni", "4i", 0, 0, 0.4345], ["Ni", "4j", 0.5, 0, 0.1385]], "relaxed_in": "r²SCAN", "starting_structure": "a guess, made by putting other elements into another crystal's structure, and relaxing or resizing it with learned potentials"}, "values": {"mean_charges_e": {"La": 1.22, "Ni": -0.92}, "charges_of_unlike_sites_e": {"La1": 1.4, "La2": 1.13, "Ni1": -0.78, "Ni2": -1.06}, "mean_basin_volumes_Å3": {"La": 23.6, "Ni": 19.4}}, "ground_state": {"method": "r²SCAN", "program": "our DFT code", "energy_above_hull_meV_per_atom": 10, "magnetic_order": "none"}, "notes_on_the_results": {"notes": ["The remaining notes are on the crystal's structure and ground state.", "Another structure of this formula, one from Alexandria in space group Cmcm, lies 5 meV per atom below the crystal."]}, "run_times": {"this_property": ["Our DFT code, r²SCAN single point with Bader charges (7 atoms, 576 k-points): 33 s on 4 vCPUs (AMD EPYC)."]}}